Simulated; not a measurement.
{"formula": "RbCdRhF6", "space_group": "Imma", "property": "electric field gradients and quadrupole couplings", "method": {"name": "r²SCAN", "program": "dft", "known_error": "In our tests on 74 crystals, 83 quadrupole couplings of various elements lay typically 10% from the measured ones, and within 25% four times in five, though small ones can be far off."}, "notes": ["The gradients are for atoms at rest. Vzz is the tensor's principal value of largest size. A coupling is the size of eQVzz/h, for the isotope's tabulated quadrupole moment Q (Stone, IAEA, INDC(NDS)-0833, 2021). A site's number counts its element's sites in the structure's order.", "The remaining notes are on the crystal's structure and ground state.", "In our tests on compounds of Rh, Ir, Pd, Pt or Au with oxygen or a halogen, the gap in r²SCAN was typically 30 to 50% narrower than HSE06's, which may itself be too wide."], "caution": "Some of these results are doubtful; see the notes after them.", "values": {"sites": {"Rb": {"Vzz_1e21_V_per_m2": 0.43, "asymmetry": 0.06, "Vzz_axis": "along a", "isotope": "87Rb", "quadrupole_coupling_size_MHz": 1.4, "highest_NQR_line_MHz": 0.702}, "Cd": {"Vzz_1e21_V_per_m2": 8.15, "asymmetry": 0.66}, "Rh": {"Vzz_1e21_V_per_m2": 7.05, "asymmetry": 0.07}, "F1": {"Vzz_1e21_V_per_m2": 18.1, "asymmetry": 0.52}, "F2": {"Vzz_1e21_V_per_m2": -5.72, "asymmetry": 0.95}, "F3": {"Vzz_1e21_V_per_m2": 14.3, "asymmetry": 0.37}}}, "structure": {"cell": {"a": 7.555, "b": 7.605, "c": 10.693}, "sites": [["Rb", "4e", 0, 0.25, 0.621], ["Cd", "4a", 0, 0, 0], ["Rh", "4c", 0.25, 0.25, 0.25], ["F", "4e", 0, 0.25, 0.3061], ["F", "4e", 0, 0.25, 0.9005], ["F", "16j", 0.2296, 0.0624, 0.1235]], "relaxed_in": "r²SCAN", "starting_structure": "a calculated one from the Alexandria database"}, "ground_state": {"method": "r²SCAN", "program": "dft", "energy_above_hull_meV_per_atom": 32, "magnetic_order": "none"}, "notes_on_the_results": {"notes": ["Where the asymmetry is near 1, Vzz's sign and axis say little."]}, "run_times": {"this_property": ["r²SCAN single point with electric field gradients (18 atoms, 5×5×5 k-mesh): 23 s on 4 vCPUs (Intel Xeon)."]}}